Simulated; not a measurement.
{"formula": "HfCo2B2", "space_group": "I4/mmm", "property": "plasma frequency and Fermi velocity", "method": {"name": "r²SCAN", "program": "The DFT code and BoltzTraP2 26.3.1", "known_error": "In our tests on 28 metals, its plasma frequencies missed the measured ones by 13% in the median and were mostly too high, most of all in the magnets Fe and FeSn, at 1.7 and 2.6 times the measured."}, "notes": ["BoltzTraP2 interpolated the bands from 338 irreducible k-points. The sums over the Fermi surface are at 300 K, without spin–orbit coupling. The plasma frequency is Drude's, unscreened. All electrons are taken to have one mean free path λ, which isn't calculated. Correlations that make electrons heavier are left out.", "The remaining notes are on the crystal's structure and ground state.", "r²SCAN puts the magnetic metals Cr, Fe and Co too low in energy beside many of their compounds, so one that has been made can seem unstable, most of all where that element is among its competing phases."], "values": {"plasma_frequency_eV": 5.91, "rms_fermi_velocity_1e5_m_per_s": 6.47, "resistivity_times_mean_free_path_1e-16_ohm_m2": 9.38, "lowest_plasma_frequency_eV": 4.84, "highest_plasma_frequency_eV": 7.61, "resistivity_times_mean_free_path_along_best_axis_1e-16_ohm_m2": 6.16, "resistivity_times_mean_free_path_along_worst_axis_1e-16_ohm_m2": 12.7}, "structure": {"cell": {"a": 3.437, "c": 8.464}, "sites": [["Hf", "2a", 0, 0, 0], ["Co", "4d", 0, 0.5, 0.25], ["B", "4e", 0, 0, 0.3836]], "relaxed_in": "r²SCAN", "starting_structure": "a calculated one from the Open Quantum Materials Database"}, "ground_state": {"method": "r²SCAN", "program": "dft", "energy_above_hull_meV_per_atom": 14, "magnetic_order": "none"}, "notes_on_the_results": {"notes": ["The plasma frequency is 4.84 eV in the ab plane and 7.61 along c, with a root mean square of 5.91. On their own k-mesh, these sums have 0.32 states per eV and atom at the Fermi level.", "The resistivity times λ is 12.7 × 10⁻¹⁶ Ω m² in the ab plane and 6.16 along c, with a harmonic mean of 9.38."]}, "run_times": {"this_property": ["r²SCAN single point with band energies, 3 runs (5 atoms, 864 k-points): from 6 s (bands at 153 k-points) to 12 s (bands at 320 k-points) on 4 vCPUs (AMD EPYC), summing to 28 s.", "BoltzTraP2, band interpolation and Boltzmann transport, 2 runs (5 atoms, 5 bands): 9 s (338 irreducible k-points) and 11 s (153 irreducible k-points) on 4 vCPUs (AMD EPYC).", "Together these used 3.2 vCPU-minutes."]}}